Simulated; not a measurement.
{"formula": "Ba2YFeO5", "space_group": "P2_1/c", "property": "refractive index and optical absorption", "method": {"name": "r²SCAN+U by independent particles, moved to HSE06's gap, without excitons, local fields, phonons or spin–orbit coupling", "program": "dft", "known_error": "We have no test on magnets, and in our tests on 54 other crystals with direct gaps over 1.2 eV, it missed the refractive index measured below the gap by 3% on average."}, "notes": ["In a magnet one shift for all transitions is crude, and those within an ion's own shell, which colour many such crystals, are missing.", "The onsets share the error of HSE06's gap. In our tests on 44 magnetic insulators of 3d metals, HSE06 missed the measured gap, mostly an edge of absorption, by 0.7 eV on average, and was usually too wide.", "The remaining notes are on the crystal's structure and ground state.", "In our tests on oxides, the gap in r²SCAN with a U missed measured ones by 0.5 eV on average, and was about as often too wide as too narrow.", "r²SCAN+U can choose the wrong magnetic order, or give one to a crystal that really has none."], "values": {"refractive_index_at_long_wavelengths": 1.93, "electronic_permittivity": 3.73, "refractive_index_at_589_nm": 1.97, "refractive_index_at_589_nm_by_polarisation": {"at 10° from c": 1.96, "nearly perpendicular to the ac plane": 1.96, "nearly perpendicular to the bc plane": 1.99}, "birefringence_at_long_wavelengths": 0.028, "birefringence_at_589_nm": 0.032, "abbe_number": 31, "onset_of_direct_absorption_at_1_per_μm_eV": 4.47, "onset_above_band_gap_eV": 0.08, "onset_of_direct_absorption_at_10_per_μm_eV": 5.11, "direct_absorption_at_589_nm_per_μm": 0, "efficiency_of_an_ideal_solar_cell_0.5_μm_thick_by_direct_absorption_percent": 0.0}, "structure": {"cell": {"a": 7.837, "b": 6.085, "c": 14.631, "beta": 120.41}, "sites": [["Ba", "4e", 0.1127, 0.241, 0.1184], ["Ba", "4e", 0.366, 0.738, 0.3479], ["Y", "4e", 0.138, 0.2516, 0.87], ["Fe", "4e", 0.3411, 0.7353, 0.0837], ["O", "4e", 0.0289, 0.5507, 0.7751], ["O", "4e", 0.1588, 0.735, 0.6314], ["O", "4e", 0.2555, 0.5492, 0.4761], ["O", "4e", 0.2899, 0.046, 0.5212], ["O", "4e", 0.3858, 0.2343, 0.8226]], "relaxed_in": "r²SCAN+U (U = 2.5 eV on Fe)", "starting_structure": "a calculated one from the Materials Project"}, "ground_state": {"method": "r²SCAN+U", "program": "dft", "energy_above_hull_meV_per_atom": 0, "magnetic_order": "antiferromagnetic"}, "notes_on_the_results": {"notes": ["Every transition is moved up by 1.11 eV, which makes the least direct gap 4.39 eV, as in HSE06. That is also its band gap, to within 0.02 eV.", "The transition across r²SCAN+U's least direct gap is forbidden or nearly so: its Kane energy 2|p|²/m is under 0.01 eV. The first transition at that point whose mean Kane energy is 1 eV or more lies 1.05 eV higher.", "Some polarisation reaches 1 per μm at 4.43 eV, and at 4.58 eV all of them do, a spread of 0.14 eV. The first polarisation lies at 9° from a and the last at 50° from b, 70° apart. In between, the strongest absorption falls back to 1.2 per μm, at 4.53 eV.", "Up to 11 eV, the mean ε₂, smoothed, has peaks of 2.8 at 5.6 eV and 5.8 at 8.2 eV."]}, "run_times": {"this_property": ["HSE06 single point with band energies (72 atoms, 4 k-points, bands at 1 k-point, spin-polarised): 1.9 min on 32 vCPUs (AMD EPYC).", "r²SCAN+U single point with independent-particle optics, 2 runs (72 atoms, 48 k-points, spin-polarised): 10 min (1 k-point for the optics, 279 empty bands) and 2.8 h (402 empty bands) on 32 vCPUs.", "Together these used 96 vCPU-hours."]}}